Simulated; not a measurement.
{"reaction": "[SbCl(OH)₅]⁻ + Cl⁻ + H⁺ ⇌ [SbCl₂(OH)₄]⁻ + H₂O", "what": "Exchange of hydroxide, oxide or water for Cl⁻, and a proton, to give Sb(V) with 2 × chloride, at a net charge of −1", "ligand": {"name": "chloride", "as_a_neutral_molecule": "HCl", "SMILES_without_its_movable_protons,_and_with_its_donors_numbered": "[Cl-:1]"}, "about": "An equilibrium in water at 25 °C and infinite dilution, of the sort that decides what wet etches, cleans and polishes dissolve and keep in solution. A complex here has one central atom, and is given in its lowest form found, with whatever number of bound waters that has. Ions and ligands are crossed to fill series, so many of these species would really precipitate, polymerise or react further, or form too slowly to be seen, and none of that is considered.", "series": ["Exchange of hydroxide, oxide or water for Cl⁻, and a proton, to give M(V) with 2 × chloride, at a net charge of −1", "Exchange of hydroxide, oxide or water for L, with a charge of −1, and a proton, to give Sb(V) with 2 × L, at a net charge of −1", "Exchange of hydroxide, oxide or water for Cl⁻, and a proton, to give Sb(V) with n × chloride, at a net charge of −1", "Exchange of hydroxide, oxide or water for Cl⁻, and a proton, to give Sb(V) with 2 × chloride, at a net charge of q"], "method": {"solvent": "There are two models of the water, both inside a continuum. The fuller one gives each solute 12 explicit outer waters, beyond any that are bound to its centre. The other has no outer waters. The continuum has no hydrogen bonds, and hydrates small or highly charged ions too weakly, so without outer waters a reaction that neutralises charge is often too favourable by many powers of ten.", "structures": "The learned potential OrbMol-v2, with a cheap continuum and corrections from DFT, searched the number of bound waters, the donors, the protons' places, the shape and the conformation. The lowest forms were then relaxed in B3LYP-D4 by PySCF, in C-PCM water with SMD's radii, with def2-SVP on H to F, def2-TZVP on heavier atoms (less the main groups' f functions), and diffuse functions on N, chalcogens and halogens. They were ranked by their free energy in ωB97M-V, the main method, less 8 kJ/mol for each bound water, which is our estimate of its gain from outer waters. The lowest was given outer waters, as were any close second and any likely form with one or two more bound waters, which may last only among outer ones. The lowest of those was then taken, by that method and the potential's vibrations, or by DFT's own where those were in doubt. It's used in every method. The model with no outer waters uses the form from which that cluster was begun, which needn't be its own lowest. Except under its clusters, a species is described below as it is with no outer waters.", "outer_waters": "The learned potential searched about 250 arrangements of the outer waters on that form, and B3LYP-D4 relaxed the whole of the likeliest cluster in which the solute keeps its protons and ligands. Its vibrations are from one-sided differences of DFT's forces, less the potential's estimate of their anharmonic error. A solute X has the chemical potential of X(H₂O)₁₂, less that of (H₂O)₁₂ at a twelfth of the liquid's concentration. One minimum so stands for the liquid's many arrangements. Bound waters may come off as it relaxes, which leaves more than 12 outer ones, and those further ones are subtracted at water's own chemical potential. The solute's conformation isn't searched again among the waters, so it may keep an inner hydrogen bond that they would really open. A free ligand, or an ion with only water's ligands, usually has the mean of two or three independent searches. Any CCSD(T) value with outer waters is ωB97M-V's, plus what CCSD(T) changes in the reaction without them, in which each proton is for this counted as H₃O⁺ less H₂O. There is none if a species has another form among the waters.", "free_energies": "All methods share the terms for nuclear motion: a rigid rotor with B3LYP-D4's unscaled harmonic vibrations, from differences of its forces, with Grimme's free-rotor entropy for modes under about 100 cm⁻¹. Small imaginary wavenumbers, which waters' nearly free turns often give, count as real. The terms include the spin's multiplicity and the symmetry number, which for a complex and its clusters is that of its donors on the nearest ideal polyhedron, halved if it's chiral and its ligand isn't. A linear complex has the whole molecule's, if that is larger. Other forms, conformers and orbital degeneracy aren't counted. Solutes are at 1 mol/L, and water is the pure liquid.", "energies": "Final energies are single points by PySCF, in the def2-TZVPD basis with density fitting, in SMD's continuum of water at 25 °C, with SMD18's radii for Br and I and at least 2 Å for each metal. Elements past Kr have def2's scalar-relativistic core potentials, and there is no other relativity, no spin–orbit coupling and no counterpoise correction. The second continuum is C-PCM, with 1.2 times the van der Waals radii (1.32 Å for H, and at least 2.4 Å for metals) and no surface tensions. The values in a vacuum are on the same structures. There most ions with two or more negative charges don't bind their last electrons, which only the basis holds in. CCSD(T) is a composite estimate of its basis limit in a vacuum, with ωB97M-V's solvation energy added: Hartree–Fock in quadruple zeta, MP2's correlation extrapolated from triple and quadruple zeta (both by PySCF), and Psi4's DLPNO-CCSD(T) less its local MP2 in triple zeta, with its normal cut-offs, but for a tight one on pairs and looser ones on triples. The bases are jun-cc-pV(n+d)Z for H, B to F and Al to Cl, cc-pwCVnZ for the d block, and aug-cc-pwCVnZ less its highest diffuse shell for the heavier p block, with core potentials from Cu on. The d block's outer cores and the heavier p block's d shells are correlated, and other cores are frozen. On 14 small reactions of ours, the local approximation was 0.014 eV (0.6% of their mean size) from canonical CCSD(T) on average, and at most 0.04 eV (3%), and bound every complex a little too weakly.", "water": "With outer waters, a water molecule's chemical potential is the step from (H₂O)₁₂ to (H₂O)₁₃, by the means of about 16 searches of each. Without them, it's that of one molecule in the continuum, at 55.34 mol/L.", "protons": "With outer waters, the proton's chemical potential is calculated, as the step from (H₂O)₁₂ to H⁺(H₂O)₁₂. Without them it isn't calculated: its hydration free energy is −1112.5 kJ/mol, which Tissandier and colleagues derived from measurements (as given by Kelly, Cramer and Truhlar, J. Phys. Chem. B 111, 408).", "properties": "Charges, spins and Wiberg's bond orders are of ωB97M-V's orbitals in SMD, in intrinsic atomic orbitals that are built on the free atoms' Hartree–Fock orbitals. The frontier levels are that calculation's too, where the lowest empty one is often a diffuse state, and the dipole is about the centre of mass.", "tests": "Of 464 species that were searched again with twice the starts, 13 came out over 14 kJ/mol lower with outer waters, which is 2.5 powers of ten in a constant, and 13 as much higher. The largest fall was 25 kJ/mol. Of 925 searches of outer waters on ions that had several, 1 ended over 25 kJ/mol above their middle one, or the lower of two. Such a stray is left out, but wouldn't be noticed in a complex with a ligand, which nearly always has only one. In 189 reactions with no outer waters, ωB97M-V/def2-QZVPPD was 2.9 kJ/mol from the main method on average (4.2% of their free energies' mean size). In 189 reactions with no outer waters, ωB97M-V by Psi4 was 0.9 kJ/mol from the main method on average (1.3% of their free energies' mean size).", "runs": "The runs below include those on rival forms, whose warnings needn't apply to the forms that are used."}, "results": [{"model": "with 12 outer waters", "equation": "[SbCl(OH)₅]⁻ + Cl⁻ + H⁺ ⇌ [SbCl₂(OH)₄]⁻ + H₂O", "known_error": "We found too few measured constants of this sort to check it. As a rough guide, this is the check of our binding constants. Against 553 binding constants that were measured, or follow from measured constants, ωB97M-V's values with 12 outer waters were 2.5 powers of ten off on average (50% of their mean size), with a mean error of +1.8.", "scatter": "Independent searches of one solute's outer waters scatter by about 6 kJ/mol, which here is a standard deviation of about 1.5 in the value.", "log₁₀ K of exchange": {"ωB97M-V": -0.3, "PBE0-D3(BJ)": -0.4, "r²SCAN-D4": -1.7, "CCSD(T)": 1.0}, "agreement": "The 4 methods differ in sign, and span 2.7. They share the structures and the model of the water, whose errors aren't in that spread."}, {"model": "with no outer waters", "equation": "[SbCl(OH)₅]⁻ + Cl⁻ + H⁺ ⇌ [SbCl₂(OH)₄]⁻ + H₂O", "known_error": "We found too few measured constants of this sort to check it. As a rough guide, this is the check of our binding constants. Against 553 binding constants that were measured, or follow from measured constants, ωB97M-V's values with no outer waters were 9.3 powers of ten off on average (185% of their mean size), with a mean error of +9.3.", "log₁₀ K of exchange": {"ωB97M-V": 4.8, "PBE0-D3(BJ)": 8.6, "r²SCAN-D4": 7.1, "LC-ωPBE-D3(BJ)": 7.8, "CCSD(T)": 7.7}, "agreement": "The 5 methods agree in sign, and span 3.8, or 79% of ωB97M-V's value. They share the structures and the model of the water, whose errors aren't in that spread.", "in_another_continuum": {"ωB97M-V in C-PCM": 1.4}}], "free_energy's_parts_kJ_per_mol": {"ωB97M-V energy in a vacuum": -1447.2, "ωB97M-V SMD solvation": 262.0, "the protons' cited hydration": 1112.5, "B3LYP-D4 nuclear motion, with spin and symmetry": 45.2, "total with no outer waters": -27.4, "ωB97M-V change to the model with outer waters": 29.0, "total with 12 outer waters": 1.6}, "species": [{"species": "[SbCl(OH)₅]⁻", "spin": "singlet", "coordination_number": 6, "shape": "octahedral", "opposite_each_other": ["Cl and OH", "OH and OH", "OH and OH"], "bonds_to_the_centre": [{"donor": "Cl", "B3LYP-D4_lengths_Å": [2.509], "ωB97M-V_bond_orders": [0.52]}, {"donor": "OH", "B3LYP-D4_lengths_Å": [1.995, 2.002, 2.008, 2.018, 2.019], "ωB97M-V_bond_orders": [0.59, 0.59, 0.58, 0.58, 0.57]}], "ωB97M-V_charges_e": {"Sb": 2.28, "Cl": -0.56, "OH, on average": -0.54}, "most_positive_proton": {"on": "O", "ωB97M-V_charge_e": 0.398, "B3LYP-D4_bond_length_Å": 0.971}, "ωB97M-V_levels_eV": {"highest filled": -10.464, "lowest empty": 0.125}, "ωB97M-V_dipole_D": 4.48, "ωB97M-V_SMD_solvation_energy_kJ_per_mol": -277.5, "CCSD_T1_diagnostic": 0.0142, "B3LYP-D4_zero_point_energy_kJ_per_mol": 174.2, "symmetry_number": 4, "searched": {"relaxations by the learned potential": 132, "constitutions ranked by DFT": 4, "forms that DFT began to relax": 7}, "its_clusters_with_outer_waters": [{"hydrogen_bonds_given_to_the_outer_waters": 5, "hydrogen_bonds_taken_from_them": 8, "ωB97M-V_charge_on_them_e": -0.28, "B3LYP-D4_bonds_to_the_centre_Å": {"Cl": [2.467], "OH": [1.999, 2.002, 2.017, 2.019, 2.034]}, "ωB97M-V_chemical_potential_less_that_with_no_outer_waters_kJ_per_mol": 13.5}]}, {"species": "Cl⁻", "spin": "singlet", "ωB97M-V_most_negative_donor's_charge_e": -1.0, "ωB97M-V_levels_eV": {"highest filled": -8.9, "lowest empty": 2.17}, "ωB97M-V_dipole_D": 0.0, "ωB97M-V_SMD_solvation_energy_kJ_per_mol": -269.7, "CCSD_T1_diagnostic": 0.0066, "B3LYP-D4_zero_point_energy_kJ_per_mol": 0.0, "symmetry_number": 1, "its_clusters_with_outer_waters": [{"hydrogen_bonds_given_to_the_outer_waters": 0, "hydrogen_bonds_taken_from_them": 4, "ωB97M-V_charge_on_them_e": -0.25, "ωB97M-V_chemical_potential_less_that_with_no_outer_waters_kJ_per_mol": -32.2}, {"hydrogen_bonds_given_to_the_outer_waters": 0, "hydrogen_bonds_taken_from_them": 4, "ωB97M-V_charge_on_them_e": -0.27, "ωB97M-V_chemical_potential_less_that_with_no_outer_waters_kJ_per_mol": -30.5}, {"hydrogen_bonds_given_to_the_outer_waters": 0, "hydrogen_bonds_taken_from_them": 4, "ωB97M-V_charge_on_them_e": -0.26, "ωB97M-V_chemical_potential_less_that_with_no_outer_waters_kJ_per_mol": -31.9}]}, {"species": "[SbCl₂(OH)₄]⁻", "spin": "singlet", "coordination_number": 6, "shape": "octahedral", "opposite_each_other": ["Cl and OH", "Cl and OH", "OH and OH"], "bonds_to_the_centre": [{"donor": "Cl", "B3LYP-D4_lengths_Å": [2.461, 2.488], "ωB97M-V_bond_orders": [0.58, 0.55]}, {"donor": "OH", "B3LYP-D4_lengths_Å": [1.99, 2.004, 2.008, 2.012], "ωB97M-V_bond_orders": [0.6, 0.6, 0.58, 0.59]}], "ωB97M-V_charges_e": {"Sb": 2.15, "Cl, on average": -0.52, "OH, on average": -0.53}, "most_positive_proton": {"on": "O", "ωB97M-V_charge_e": 0.401, "B3LYP-D4_bond_length_Å": 0.971}, "ωB97M-V_levels_eV": {"highest filled": -10.411, "lowest empty": -0.329}, "ωB97M-V_dipole_D": 3.95, "ωB97M-V_SMD_solvation_energy_kJ_per_mol": -254.4, "CCSD_T1_diagnostic": 0.0138, "B3LYP-D4_zero_point_energy_kJ_per_mol": 144.3, "symmetry_number": 2, "searched": {"relaxations by the learned potential": 132, "constitutions ranked by DFT": 5, "forms that DFT began to relax": 8}, "B3LYP-D4_harmonic_wavenumbers_cm⁻¹": "123 129 141 170 184 193 205 211 224 240 250 254 261 274 280 512 544 558 573 907 926 943 968 3744 3767 3769 3775", "B3LYP-D4_atoms_Å": "Sb 0.000 0.000 0.000; Cl -1.814 1.628 0.499; Cl 1.482 1.876 -0.585; O 1.469 -1.327 -0.203; O -0.470 -0.011 -1.956; O 0.599 0.104 1.910; O -1.279 -1.504 0.366; H 1.546 -1.586 -1.137; H -1.143 -0.700 -2.096; H 0.077 0.767 2.391; H -2.167 -1.164 0.565", "its_clusters_with_outer_waters": [{"hydrogen_bonds_given_to_the_outer_waters": 4, "hydrogen_bonds_taken_from_them": 6, "ωB97M-V_charge_on_them_e": -0.23, "B3LYP-D4_bonds_to_the_centre_Å": {"Cl": [2.447, 2.45], "OH": [2.008, 2.01, 2.012, 2.017]}, "ωB97M-V_chemical_potential_less_that_with_no_outer_waters_kJ_per_mol": 9.0}], "the_first_cluster's_B3LYP-D4_atoms_Å": "Sb 0.000 0.000 0.000; Cl -1.746 1.717 -0.084; Cl 1.584 1.610 -0.941; O 1.464 -1.377 0.024; O -0.574 -0.545 -1.855; O 0.604 0.659 1.798; O -1.271 -1.299 0.863; H 1.295 -2.048 -0.677; H -0.305 -1.479 -2.002; H 0.104 0.204 2.503; H -2.206 -1.241 0.524; O 1.889 -3.333 1.902; H 1.758 -2.573 1.285; H 1.798 -2.915 2.793; O -1.618 -4.083 3.534; H -1.365 -4.210 2.597; H -1.441 -3.132 3.680; O 3.089 0.207 2.868; H 3.592 -0.192 2.124; H 2.237 0.461 2.442; O -0.615 -3.969 0.794; H 0.270 -3.935 1.220; H -0.894 -3.020 0.801; O 4.122 -0.928 0.497; H 3.173 -1.049 0.250; H 4.415 -1.829 0.768; O 1.652 -1.826 4.197; H 0.726 -1.546 4.035; H 2.204 -1.107 3.809; O 4.577 -3.536 1.389; H 3.621 -3.558 1.649; H 5.065 -3.562 2.226; O -3.188 -0.652 -2.581; H -3.488 0.226 -2.863; H -2.232 -0.536 -2.346; O -3.829 -1.321 -0.015; H -4.338 -0.607 0.397; H -3.715 -1.043 -0.959; O 0.360 -3.225 -1.727; H -0.016 -3.699 -0.948; H 0.793 -3.894 -2.277; O -1.028 -1.270 3.530; H -1.700 -0.711 3.949; H -1.242 -1.283 2.559; O 5.310 0.184 -1.724; H 4.577 0.622 -2.181; H 4.893 -0.228 -0.928"}], "run_times": ["a search by a learned potential (OrbMol-v2, with a cheap continuum), with single points and forces by B3LYP-D4 in C-PCM water in PySCF, 2 runs (11 to 12 atoms): 128 to 129 s each on 8 vCPUs (AMD EPYC).", "relaxation of the likeliest forms by B3LYP-D4 in C-PCM water, in PySCF, 2 runs (11 to 12 atoms): 234 to 278 s each on 8 vCPUs (AMD EPYC, Intel Xeon).", "a search by a learned potential (OrbMol-v2, with a cheap continuum), with single points by B3LYP-D4 in C-PCM water in PySCF (3 atoms): 18 s on 8 vCPUs (AMD EPYC).", "relaxation of the likeliest forms by B3LYP-D4 in C-PCM water, in PySCF (3 atoms): 17 s on 4 vCPUs (AMD EPYC).", "vibrations by B3LYP-D4 in C-PCM water, in PySCF (3 atoms): 5 s on 4 vCPUs (AMD EPYC).", "def2-TZVPD single points in PySCF, in four functionals in SMD water, and in ωB97M-V also in C-PCM and a vacuum, 10 runs (1 to 12 atoms): 9 to 350 s each on 4 vCPUs (AMD EPYC, Intel Xeon).", "vibrations by B3LYP-D4 in C-PCM water, in PySCF, 2 runs (11 to 12 atoms): 116 to 121 s each on 16 vCPUs (AMD EPYC, Intel Xeon).", "a search of outer waters by a learned potential (OrbMol-v2, with a cheap continuum), 5 runs (37 to 48 atoms): 419 to 772 s each on 32 vCPUs (AMD EPYC).", "relaxation with outer waters by B3LYP-D4 in C-PCM water, in PySCF, 5 runs (37 to 48 atoms): 310 to 1,170 s each on 16 vCPUs (AMD EPYC, Intel Xeon).", "vibrations with outer waters by B3LYP-D4 in C-PCM water, in PySCF, 7 runs (37 to 48 atoms): 642 to 1,817 s each on 32 vCPUs (AMD EPYC).", "def2-TZVPD single points in PySCF, in three functionals in SMD water, 2 runs (47 to 48 atoms): 765 to 897 s each on 16 vCPUs (AMD EPYC).", "single point by B3LYP-D4 in C-PCM water, in PySCF (1 atoms): 11 s on 4 vCPUs (AMD EPYC).", "def2-TZVPD single points in PySCF, in three functionals in SMD water, 3 runs (37 atoms): 535 to 639 s each on 8 vCPUs (AMD EPYC, Intel Xeon)."]}